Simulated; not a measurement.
{"formula": "AgCu2TaSe4", "space_group": "P-42m", "property": "lattice thermal conductivity", "of": {"temperature_K": 600}, "method": {"name": "the phonons' Boltzmann equation with three-phonon, four-phonon and isotope scattering, and wave-like tunnelling between branches, on forces from r²SCAN+rVV10", "program": "The DFT code, phono3py 4.13 and FourPhonon 1.3, with our own scripts for the force constants", "known_error": "In our test of r²SCAN near 300 K on 7 crystals with such strongly damped phonons, it was typically a factor of 1.4 from the measured value, and mostly too low."}, "notes": ["Ag and Cu are ordered here on sites with like surroundings, over which a real sample may mix them at random. The conductivity is the ordered model's. Scattering by disorder is left out, so the disordered alloy's may be several times lower, above all where it mixes unlike masses.", "The conductivity is a mean over directions, for the perfect lattice as it is at 0 K, whether or not that survives to this temperature.", "The force constants were fitted to the forces in 140 randomly displaced supercells, with Born charges found by perturbation theory with r²SCAN.", "The strongest bonds set the cubic forces' share, which says little of a loosely held atom.", "The carriers' medians are weighted by the heat that each mode carries, and that of the free path needn't be the product of the other two. These medians follow whichever modes still carry the heat, so more scattering can raise them.", "Branches are counted from the lowest at each wavevector.", "The phonons' mesh has 1,331 wavevectors, and a listed mode's share of the heat is that of all its equivalent wavevectors together. The modes nearest Γ also stand for the longer waves that the mesh misses, so their shares, and those of the lowest frequencies, depend on the mesh. The four-phonon rates are sampled at random, so the lifetime and share of a mode that is scattered mostly that way can be far off.", "Tunnelling between branches is in the conductivity, and is left out of the shares of the heat and of the medians.", "Wavevectors q are in the reciprocal axes of the conventional cell.", "The values leave out spin–orbit coupling.", "The remaining notes are on the crystal's structure and ground state.", "r²SCAN+rVV10 puts Cu's and Ag's filled d levels too high, so such a compound's gap is typically 0.6 to 1.1 eV too narrow, and can close."], "caution": "Some of these results are doubtful; see the notes after them.", "values": {"conductivity_W_per_m_K": 1.7, "conductivity_by_axis_W_per_m_K": {"a": 2.0, "b": 2.0, "c": 1.3}, "isotopically_pure_conductivity_W_per_m_K": 1.8, "conductivity_in_100_nm_grains_W_per_m_K": 1.1, "conductivity_by_axis_within_one_100_nm_grain_W_per_m_K": {"a": 1.3, "b": 1.3, "c": 0.85}, "frequency_below_which_heat_is_carried_in_100_nm_grains_cm-1": {"50%": 31, "90%": 58}, "percent_of_heat_by_the_lowest_three_branches_in_100_nm_grains": 87, "lattice_thermal_diffusivity_mm2_per_s": 1.0, "isochoric_heat_capacity_MJ_per_m3_K": 1.69, "heat_carriers": {"median_free_path_nm": 46, "median_speed_km_per_s": 1.6, "median_lifetime_ps": 25, "percent_of_heat_capacity_that_carries_half_the_heat": 0.63}, "frequency_below_which_heat_is_carried_cm-1": {"50%": 26, "90%": 49}, "percent_of_heat_by_frequency_cm-1": {"0 to 10": 8, "10 to 20": 23, "20 to 30": 30, "30 to 40": 22, "40 to 50": 8, "50 to 60": 3, "60 to 70": 3, "over 70": 3}, "percent_of_heat_by_branch": {"1": 30, "2": 34, "3": 28, "4": 3, "5": 3, "6": 1, "7 to 24": 2}, "modes_that_carry_the_most_heat": [{"branch": 3, "at": "q = (1/11, 0, 0)", "equivalent_wavevectors": 4, "frequency_cm-1": 18, "speed_km_per_s": 3.3, "lifetime_ps": 51, "percent_of_heat": 4.1}, {"branch": 1, "at": "q = (1/11, 0, 1/11)", "equivalent_wavevectors": 8, "frequency_cm-1": 12, "speed_km_per_s": 1.6, "lifetime_ps": 110, "percent_of_heat": 3.4}, {"branch": 3, "at": "q = (1/11, 0, 1/11)", "equivalent_wavevectors": 8, "frequency_cm-1": 21, "speed_km_per_s": 2.8, "lifetime_ps": 32, "percent_of_heat": 3.1}, {"branch": 2, "at": "q = (1/11, 0, 0)", "equivalent_wavevectors": 4, "frequency_cm-1": 9, "speed_km_per_s": 1.7, "lifetime_ps": 130, "percent_of_heat": 2.8}, {"branch": 2, "at": "q = (1/11, 0, 1/11)", "equivalent_wavevectors": 8, "frequency_cm-1": 15, "speed_km_per_s": 2.0, "lifetime_ps": 53, "percent_of_heat": 2.7}, {"branch": 3, "at": "q = (1/11, 1/11, 1/11)", "equivalent_wavevectors": 8, "frequency_cm-1": 26, "speed_km_per_s": 2.8, "lifetime_ps": 31, "percent_of_heat": 2.5}, {"branch": 1, "at": "q = (1/11, 0, 0)", "equivalent_wavevectors": 4, "frequency_cm-1": 7, "speed_km_per_s": 1.3, "lifetime_ps": 200, "percent_of_heat": 2.5}, {"branch": 3, "at": "q = (1/11, 1/11, 0)", "equivalent_wavevectors": 4, "frequency_cm-1": 24, "speed_km_per_s": 2.9, "lifetime_ps": 46, "percent_of_heat": 2.4}], "heat_capacity_weighted_anharmonic_linewidth_percent_of_frequency": 4.8, "that_linewidth_without_four_phonon_scattering_percent": 2.7, "cubic_forces_at_classical_thermal_displacements_percent_of_harmonic": 28, "four_phonon_percent_of_heat_carrying_phonons_scattering": 31, "tunnelling_percent_of_conductivity": 5}, "structure": {"cell": {"a": 5.651, "c": 6.056}, "sites": [["Ag", "1a", 0, 0, 0], ["Cu", "2f", 0.5, 0, 0.5], ["Ta", "1c", 0, 0, 0.5], ["Se", "4n", 0.2555, 0.2555, 0.2748]], "relaxed_in": "r²SCAN+rVV10", "starting_structure": "a calculated one, made by putting other elements into a structure from the Materials Project or the Crystallography Open Database and relaxing it with the learned potential PET-OMat"}, "ground_state": {"method": "r²SCAN+rVV10", "program": "dft", "energy_above_hull_meV_per_atom": 0, "magnetic_order": "none"}, "notes_on_the_results": {"notes": ["The conductivity would be 50% higher without four-phonon scattering, and unchanged in the relaxation-time approximation.", "Our own correction for the longest sound waves, which phono3py's mesh samples poorly, gives 12% of the conductivity.", "The grains' walls are taken to scatter every phonon. The conductivity in grains includes 0.08 W/(m K) of tunnelling, which was calculated again with the walls' scattering added to the modes' widths. The values by axis within one grain include tunnelling.", "Tunnelling isn't calculated again for the mean values without four-phonon scattering and with one isotope of each element, but is held at 0.08 W/(m K).", "By the fitted force constants, the lowest optical mode at Γ is 52 cm⁻¹, moving the atoms mostly perpendicular to c, with 53% of its kinetic energy on Ag, 28% on Se and 18% on Cu; and the lowest mode of the waves that double the cell, at Z, is 23 cm⁻¹, moving the atoms mostly perpendicular to c, with 43% of its kinetic energy on Se, 25% on Ta and 21% on Cu. Under 40 cm⁻¹ the fit can be off by tens of cm⁻¹, and can hide a weak instability. A mode can be low because its atoms are heavy, so these shares needn't show which atom is held most loosely.", "At 600 K its phonons are strongly damped. Heat then also shifts their frequencies, which is left out, and can change the value by a third or more.", "A separate calculation of its harmonic spectrum, by frozen waves, found no imaginary mode at its own wavevectors."]}, "run_times": {"this_property": ["Drawing of randomly displaced supercells: 2 s on 4 vCPUs (Intel Xeon).", "r²SCAN+rVV10 single point, 121 runs: from 11 s (24 atoms, 2×2×2 k-mesh) to 6.6 min (40 atoms, 16 k-points) on 4 vCPUs, summing to 76 min.", "r²SCAN+rVV10 single point, 23 runs: from 8 s (32 atoms, 9 k-points) to 26 s (40 atoms, 16 k-points) on 16 vCPUs, summing to 4.8 min.", "r²SCAN DFPT permittivity and Born charges with their ground state (8 atoms, 5×5×5 k-mesh, further k-points of its own for the field's response): 80 s on 4 vCPUs (Intel Xeon Platinum 8259CL).", "phono3py and FourPhonon, phonon Boltzmann transport with three-phonon scattering and randomly sampled four-phonon processes, after a fit of force constants to given forces (8 atoms, 1,331 three-phonon q-points): 2.9 min on 16 vCPUs (AMD EPYC).", "Together these used 7.2 vCPU-hours."]}}